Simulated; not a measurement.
{"material": "amorphous Tm₀.₈Ta₀.₂O₁.₇ on monolayer MoS₂", "family": "amorphous insulators on monolayer channels", "design": {"channel": "MoS2", "host": "Tm", "guest": "Ta", "share": 0.2, "nitrogen": 0}, "what": "one periodic stack of amorphous Tm₀.₈Ta₀.₂O₁.₇ and monolayer MoS₂, with two interfaces", "formula": "Mo12Ta8Tm32H8O72S24", "method": "A stack is periodic, with one perfect trigonal prismatic sheet of 12 formula units between the two faces of a film of the insulator. The film was melted and quenched alone by the learned potential PET-MAD, with every mass set to 25 u, and four hydrogens on each face, which extra anions balance (two H₂O in an oxide). Restraints kept it within 21 Å, the anions apart, and each hydrogen on an anion near its face. That potential, with D3's dispersion, laid the sheet on the film and set the stack's height. Then r²SCAN+rVV10 relaxed its atoms for up to about eight steps at Γ, and r²SCAN at one other k-point lined up the sheet and the film's middle by the potentials at their atoms. The insulator's edges are medians over 6 cells of the glass alone, which PET-MAD quenched and r²SCAN relaxed. They are from PBE0 with 1/ε∞ of exact exchange, in one snapshot of PET-MAD's zero-point and 300 K vibrations. The sheet is cut from the 2H crystal, as r²SCAN+rVV10 relaxes that. Its edges are the free sheet's in HSE06, each moved as spin–orbit coupling moves r²SCAN's. The code is our DFT code, but for the crystal, the spin–orbit shifts and the glass's ε∞, which are VASP's.", "check_against_measurements": {"summary": "This method failed its check, against 20 barriers for holes by photoemission on MoS₂ and WS₂ of one or more layers. A change of insulator was 1.31 eV off (root mean square), where 0.5 was allowed and predicting no change gives 1.28. The values were 1.0 eV off, and the worst, one each of TiO₂ and ZnO, 2.5 eV. Three changes of channel on silica were 0.95 eV off, against 0.57. Six conduction edges by internal photoemission were from 0.4 eV too low to 1.4 eV too high. These figures are from before hydrogen was tethered to the anions in the melt. The channel's gap, which the barrier for electrons subtracts, is unchecked, as are the density, the permittivity and the bonds.", "properties": {}}, "known_limit": "Where our DFT code holds a lanthanide's 4f shell in the core, it uses pslibrary's PAW files with an added f projector. That projector was set by agreement with VASP, so a repeat in VASP isn't wholly independent.", "caveats": ["The barriers rest on the dipoles of the film's faces, which the potential and the assumed amount of hydrogen set, and the standard errors leave that out. The potential feels no long-range field, and nothing keeps a film unpolarised. So a stack's barriers are for the film's middle, between faces whose own can differ by 2 eV. An insulator that is grown on a sheet may meet it quite differently, and its screening of the sheet's gap isn't included.", "A stack has a gap if r²SCAN gives it over 0.3 eV at its one k-point. The others are averaged in, and the mean is unsound if they are the majority.", "The learned potential treated Tm as Lu. DFT has Tm with its 4f shell in the core, so the edges leave out any 4f levels.", "By our own rule, a cell is partly crystallised if its cations' strongest Bragg peak is over half a perfect crystal's. Glassy ones have 0.15 to 0.4 of it, and some lie between.", "The hybrid's gaps of these glasses can miss those of real films by about 2 eV either way. Silica's is 9.9 eV against a measured 8.9 (Afanas'ev and Stesmans, 2000).", "The quick quench leaves defects in some films, such as molecules of water, or silicon with under four anions."], "this_stack": {"electron_barrier_ev": 3.377, "hole_barrier_ev": 0.382, "r2scan_gap_at_one_k_point_ev": 1.61}, "mean_of_all_stacks": {"electron_barrier_ev": 3.018, "hole_barrier_ev": 0.741, "percent_with_a_gap": 100.0}, "partly_crystallised": false, "strongest_bragg_peak_of_the_cations": 0.401, "closest_pair_across_without_hydrogen": {"atoms": "S–O", "angstrom": 2.86}, "hydrogens_on_no_anion": 0, "oxygens_with_two_or_more_hydrogens": 0, "quench_ps": 14.7, "structure_from_learned_potential": {"lattice_angstrom": [[11.0, 0.0, 0.0], [-5.5, 9.526, 0.0], [0.0, 0.0, 23.262]], "sites_fractional": [["Mo", 0.1846, 0.6775, 0.0538], ["S", 0.8497, 0.3429, 0.989], ["S", 0.8521, 0.3427, 0.122], ["Mo", 0.3506, 0.0099, 0.0559], ["S", 0.0158, 0.6759, 0.9874], ["S", 0.0197, 0.6803, 0.1204], ["Mo", 0.1835, 0.1755, 0.0555], ["S", 0.85, 0.8434, 0.988], ["S", 0.853, 0.8456, 0.1216], ["Mo", 0.351, 0.5108, 0.0554], ["S", 0.0184, 0.1769, 0.9878], ["S", 0.0177, 0.1772, 0.1218], ["Mo", 0.5162, 0.8423, 0.0547], ["S", 0.1846, 0.5094, 0.9875], ["S", 0.1839, 0.5121, 0.1208], ["Mo", 0.5186, 0.3432, 0.0572], ["S", 0.1863, 0.012, 0.9881], ["S", 0.1838, 0.0105, 0.1222], ["Mo", 0.6844, 0.6774, 0.056], ["S", 0.3519, 0.3425, 0.9906], ["S", 0.349, 0.3434, 0.1226], ["Mo", 0.8509, 0.0106, 0.0545], ["S", 0.5177, 0.6758, 0.9883], ["S", 0.5173, 0.6771, 0.1224], ["Mo", 0.6833, 0.1754, 0.056], ["S", 0.3515, 0.8448, 0.9879], ["S", 0.3495, 0.8418, 0.1219], ["Mo", 0.8514, 0.5108, 0.056], ["S", 0.518, 0.1763, 0.9903], ["S", 0.5176, 0.1756, 0.1233], ["Mo", 0.0189, 0.8453, 0.0542], ["S", 0.6845, 0.5101, 0.9902], ["S", 0.6865, 0.5127, 0.1237], ["Mo", 0.0182, 0.3429, 0.0547], ["S", 0.6832, 0.0105, 0.9883], ["S", 0.6821, 0.0075, 0.121], ["O", 0.8354, 0.8849, 0.5002], ["Ta", 0.2224, 0.2973, 0.785], ["O", 0.1637, 0.6197, 0.3678], ["O", 0.0779, 0.1342, 0.8152], ["Tm", 0.9337, 0.4267, 0.6226], ["O", 0.6715, 0.4695, 0.7815], ["O", 0.3848, 0.4954, 0.7605], ["O", 0.785, 0.7823, 0.2548], ["Tm", 0.2672, 0.8886, 0.784], ["Tm", 0.5243, 0.982, 0.3271], ["Tm", 0.0682, 0.3469, 0.5027], ["Tm", 0.5516, 0.2283, 0.8096], ["O", 0.9806, 0.7163, 0.3363], ["Ta", 0.4917, 0.4677, 0.4705], ["O", 0.6357, 0.207, 0.5372], ["O", 0.928, 0.2405, 0.5755], ["O", 0.1995, 0.9985, 0.5008], ["Tm", 0.2464, 0.1644, 0.4324], ["O", 0.29, 0.8635, 0.3178], ["O", 0.2334, 0.5779, 0.5035], ["Tm", 0.8017, 0.6249, 0.3964], ["O", 0.2765, 0.747, 0.7286], ["Tm", 0.72, 0.5201, 0.6904], ["Tm", 0.2373, 0.3407, 0.2988], ["O", 0.8806, 0.0186, 0.7055], ["O", 0.1337, 0.4441, 0.6435], ["O", 0.7729, 0.409, 0.3991], ["O", 0.7175, 0.6804, 0.8604], ["O", 0.0032, 0.6972, 0.4431], ["O", 0.5328, 0.3453, 0.6709], ["Tm", 0.8702, 0.9821, 0.3012], ["Tm", 0.7473, 0.6849, 0.5593], ["O", 0.0704, 0.1464, 0.4814], ["Tm", 0.4217, 0.7141, 0.549], ["Tm", 0.3796, 0.8952, 0.6547], ["O", 0.3704, 0.2473, 0.784], ["Tm", 0.0293, 0.9687, 0.7531], ["Tm", 0.7838, 0.3913, 0.4917], ["O", 0.9754, 0.3101, 0.3375], ["O", 0.5013, 0.7915, 0.2635], ["O", 0.9328, 0.5465, 0.2338], ["O", 0.4221, 0.7207, 0.6372], ["Ta", 0.1569, 0.7892, 0.3886], ["O", 0.979, 0.4929, 0.5343], ["O", 0.4543, 0.1262, 0.2707], ["Tm", 0.5866, 0.6437, 0.3096], ["O", 0.0667, 0.8571, 0.2406], ["O", 0.8778, 0.2714, 0.4535], ["O", 0.4225, 0.0218, 0.8507], ["O", 0.1833, 0.2105, 0.7077], ["O", 0.1629, 0.9683, 0.3818], ["O", 0.3395, 0.2351, 0.3481], ["O", 0.1937, 0.9531, 0.7125], ["O", 0.8372, 0.7604, 0.7343], ["O", 0.4451, 0.271, 0.4832], ["O", 0.4728, 0.0669, 0.7369], ["Tm", 0.3494, 0.1604, 0.6902], ["O", 0.299, 0.3965, 0.8622], ["O", 0.8283, 0.1098, 0.2413], ["O", 0.0651, 0.8415, 0.8144], ["O", 0.7553, 0.794, 0.3702], ["O", 0.4526, 0.4305, 0.2604], ["O", 0.9766, 0.789, 0.5609], ["O", 0.5618, 0.4975, 0.3914], ["O", 0.8626, 0.2596, 0.6893], ["O", 0.7512, 0.0472, 0.3634], ["O", 0.388, 0.1014, 0.6047], ["O", 0.155, 0.4509, 0.2489], ["O", 0.5764, 0.1451, 0.387], ["Tm", 0.7186, 0.0611, 0.568], ["O", 0.2858, 0.8316, 0.4499], ["O", 0.3568, 0.5497, 0.3345], ["Tm", 0.3328, 0.6244, 0.4181], ["Tm", 0.0244, 0.2121, 0.6545], ["Tm", 0.6752, 0.8795, 0.4343], ["O", 0.9526, 0.5128, 0.8252], ["Tm", 0.5238, 0.5041, 0.828], ["Ta", 0.9285, 0.3927, 0.7655], ["Tm", 0.2673, 0.6516, 0.2867], ["O", 0.7543, 0.2378, 0.7917], ["O", 0.5995, 0.0302, 0.6403], ["Tm", 0.4161, 0.0229, 0.5165], ["Ta", 0.8016, 0.2482, 0.3742], ["O", 0.5041, 0.4954, 0.5534], ["Tm", 0.6797, 0.0742, 0.7233], ["O", 0.0981, 0.3843, 0.7646], ["O", 0.746, 0.8892, 0.6063], ["O", 0.7622, 0.4775, 0.5997], ["O", 0.7221, 0.5479, 0.3053], ["O", 0.0658, 0.0792, 0.5985], ["Tm", 0.2245, 0.0279, 0.2939], ["Tm", 0.5399, 0.3188, 0.5821], ["O", 0.5616, 0.9243, 0.5089], ["Ta", 0.0286, 0.9813, 0.5313], ["Tm", 0.1148, 0.7138, 0.5205], ["Ta", 0.7304, 0.8285, 0.6847], ["Tm", 0.874, 0.654, 0.8135], ["Ta", 0.9048, 0.6906, 0.262], ["O", 0.4943, 0.8134, 0.3806], ["O", 0.5446, 0.3508, 0.8808], ["Tm", 0.5701, 0.3232, 0.3341], ["O", 0.3079, 0.8319, 0.568], ["O", 0.7112, 0.5466, 0.485], ["O", 0.7367, 0.2774, 0.2995], ["O", 0.6056, 0.8478, 0.7307], ["Tm", 0.2985, 0.5799, 0.7005], ["Tm", 0.9293, 0.3505, 0.2507], ["O", 0.5247, 0.667, 0.472], ["O", 0.2981, 0.3996, 0.4474], ["O", 0.6631, 0.6498, 0.648], ["O", 0.9165, 0.5149, 0.7099], ["O", 0.0868, 0.1164, 0.2917], ["H", 0.4941, 0.1466, 0.2326], ["H", 0.804, 0.0706, 0.2031], ["H", 0.5292, 0.81, 0.2237], ["H", 0.4776, 0.4243, 0.2214], ["H", 0.734, 0.7415, 0.8926], ["H", 0.2625, 0.3411, 0.8965], ["H", 0.483, 0.3069, 0.9129], ["H", 0.4085, 0.0072, 0.8915]]}, "structure_after_r2scan": {"lattice_angstrom": [[11.0, 0.0, 0.0], [-5.5, 9.526, 0.0], [0.0, 0.0, 23.262]], "sites_fractional": [["Mo", 0.2182, 0.6569, 0.0542], ["S", 0.8864, 0.3246, 0.9886], ["S", 0.886, 0.3253, 0.1224], ["Mo", 0.3857, 0.991, 0.0552], ["S", 0.0512, 0.6568, 0.9871], ["S", 0.0543, 0.6592, 0.1218], ["Mo", 0.2169, 0.1554, 0.0565], ["S", 0.8857, 0.8237, 0.9873], ["S", 0.886, 0.8233, 0.1216], ["Mo", 0.3849, 0.4911, 0.0553], ["S", 0.053, 0.1578, 0.9883], ["S", 0.0502, 0.1558, 0.1233], ["Mo", 0.5508, 0.8223, 0.0539], ["S", 0.2179, 0.4897, 0.9878], ["S", 0.2201, 0.4921, 0.1221], ["Mo", 0.5531, 0.3242, 0.0558], ["S", 0.2191, 0.9917, 0.9881], ["S", 0.2184, 0.9887, 0.1228], ["Mo", 0.7186, 0.6572, 0.0546], ["S", 0.3829, 0.3217, 0.9909], ["S", 0.3852, 0.3239, 0.123], ["Mo", 0.8856, 0.99, 0.0546], ["S", 0.5508, 0.6552, 0.9871], ["S", 0.5523, 0.6577, 0.122], ["Mo", 0.7188, 0.1569, 0.0552], ["S", 0.3846, 0.8243, 0.9872], ["S", 0.3847, 0.8229, 0.1217], ["Mo", 0.8862, 0.4924, 0.0555], ["S", 0.5533, 0.1583, 0.9884], ["S", 0.5526, 0.1568, 0.1228], ["Mo", 0.0526, 0.8238, 0.0546], ["S", 0.7193, 0.4904, 0.9882], ["S", 0.7192, 0.4924, 0.1225], ["Mo", 0.0531, 0.3241, 0.0557], ["S", 0.7188, 0.9907, 0.9873], ["S", 0.7166, 0.9868, 0.1204], ["O", 0.8248, 0.8923, 0.4992], ["Ta", 0.2116, 0.2949, 0.7879], ["O", 0.153, 0.6309, 0.3656], ["O", 0.0743, 0.1286, 0.8192], ["Tm", 0.9264, 0.4349, 0.6258], ["O", 0.6587, 0.4606, 0.7808], ["O", 0.3704, 0.4953, 0.7662], ["O", 0.773, 0.7925, 0.2523], ["Tm", 0.2607, 0.8919, 0.7852], ["Tm", 0.5154, 0.9928, 0.3272], ["Tm", 0.0595, 0.3572, 0.5046], ["Tm", 0.5467, 0.2292, 0.8099], ["O", 0.9695, 0.7242, 0.335], ["Ta", 0.4797, 0.477, 0.4693], ["O", 0.6236, 0.2123, 0.5361], ["O", 0.9199, 0.2507, 0.5781], ["O", 0.1871, 0.005, 0.5008], ["Tm", 0.2333, 0.1727, 0.4325], ["O", 0.281, 0.8761, 0.3172], ["O", 0.2226, 0.5868, 0.5033], ["Tm", 0.7916, 0.6356, 0.3964], ["O", 0.27, 0.751, 0.7297], ["Tm", 0.7034, 0.52, 0.6886], ["Tm", 0.2216, 0.35, 0.2995], ["O", 0.8675, 0.0222, 0.7071], ["O", 0.125, 0.4489, 0.6485], ["O", 0.7599, 0.4174, 0.3999], ["O", 0.7161, 0.6757, 0.857], ["O", 0.9927, 0.7049, 0.4429], ["O", 0.5067, 0.3602, 0.6677], ["Tm", 0.8575, 0.992, 0.301], ["Tm", 0.7338, 0.6974, 0.5573], ["O", 0.0586, 0.1544, 0.4827], ["Tm", 0.4132, 0.7214, 0.5486], ["Tm", 0.368, 0.9017, 0.6543], ["O", 0.3665, 0.2528, 0.7857], ["Tm", 0.0206, 0.9699, 0.752], ["Tm", 0.7747, 0.402, 0.4941], ["O", 0.9651, 0.3167, 0.3371], ["O", 0.4973, 0.8065, 0.2628], ["O", 0.9107, 0.5545, 0.2285], ["O", 0.412, 0.7279, 0.6369], ["Ta", 0.1455, 0.7987, 0.3883], ["O", 0.971, 0.5021, 0.5374], ["O", 0.447, 0.1411, 0.2705], ["Tm", 0.5727, 0.6527, 0.3097], ["O", 0.0546, 0.8647, 0.2385], ["O", 0.8703, 0.2837, 0.4543], ["O", 0.4147, 0.0249, 0.8536], ["O", 0.1693, 0.2052, 0.7115], ["O", 0.151, 0.9773, 0.3812], ["O", 0.3258, 0.2435, 0.3467], ["O", 0.1877, 0.9539, 0.7124], ["O", 0.8273, 0.7609, 0.7311], ["O", 0.4328, 0.2801, 0.4821], ["O", 0.4664, 0.0727, 0.7382], ["Tm", 0.3418, 0.1654, 0.6914], ["O", 0.2923, 0.3886, 0.8671], ["O", 0.8158, 0.1227, 0.2404], ["O", 0.0548, 0.8398, 0.8128], ["O", 0.7469, 0.8051, 0.3685], ["O", 0.4336, 0.4473, 0.2576], ["O", 0.9628, 0.7955, 0.5605], ["O", 0.5518, 0.5093, 0.3903], ["O", 0.852, 0.2653, 0.6917], ["O", 0.7402, 0.0576, 0.3635], ["O", 0.3809, 0.107, 0.6054], ["O", 0.1414, 0.4656, 0.2471], ["O", 0.5667, 0.1544, 0.3876], ["Tm", 0.7091, 0.0709, 0.5678], ["O", 0.2754, 0.8377, 0.4488], ["O", 0.3436, 0.5599, 0.3332], ["Tm", 0.3201, 0.634, 0.4173], ["Tm", 0.0155, 0.2173, 0.657], ["Tm", 0.6652, 0.8888, 0.4336], ["O", 0.9424, 0.5057, 0.8296], ["Tm", 0.5147, 0.498, 0.8286], ["Ta", 0.9168, 0.3881, 0.7682], ["Tm", 0.2601, 0.6661, 0.2856], ["O", 0.7462, 0.231, 0.795], ["O", 0.5905, 0.0342, 0.641], ["Tm", 0.4073, 0.0296, 0.5149], ["Ta", 0.7926, 0.2592, 0.3755], ["O", 0.4903, 0.5063, 0.552], ["Tm", 0.6714, 0.0725, 0.7241], ["O", 0.0827, 0.3745, 0.7688], ["O", 0.7374, 0.8956, 0.6056], ["O", 0.7471, 0.4723, 0.6014], ["O", 0.71, 0.5574, 0.3045], ["O", 0.0566, 0.086, 0.5998], ["Tm", 0.215, 0.0375, 0.2933], ["Tm", 0.5233, 0.3248, 0.5804], ["O", 0.5531, 0.9326, 0.5082], ["Ta", 0.0177, 0.989, 0.532], ["Tm", 0.1051, 0.7229, 0.5206], ["Ta", 0.7198, 0.8307, 0.6836], ["Tm", 0.8704, 0.6466, 0.8062], ["Ta", 0.8904, 0.6997, 0.2615], ["O", 0.4845, 0.8207, 0.3784], ["O", 0.5397, 0.3482, 0.8835], ["Tm", 0.56, 0.3328, 0.3374], ["O", 0.3001, 0.8397, 0.5669], ["O", 0.6983, 0.5541, 0.485], ["O", 0.7265, 0.2891, 0.3007], ["O", 0.5925, 0.844, 0.7306], ["Tm", 0.2981, 0.5874, 0.7019], ["Tm", 0.9152, 0.3614, 0.2514], ["O", 0.515, 0.6771, 0.4701], ["O", 0.286, 0.4083, 0.4457], ["O", 0.6512, 0.6538, 0.6459], ["O", 0.9033, 0.5197, 0.7163], ["O", 0.0739, 0.1238, 0.2902], ["H", 0.4991, 0.1658, 0.235], ["H", 0.7811, 0.0767, 0.2039], ["H", 0.5305, 0.8256, 0.2236], ["H", 0.4666, 0.4233, 0.2235], ["H", 0.743, 0.761, 0.8777], ["H", 0.2549, 0.3234, 0.8986], ["H", 0.4604, 0.2933, 0.9081], ["H", 0.3963, 0.0128, 0.8942]]}, "definitions": "The barrier for holes is the channel's valence edge less the insulator's, and that for electrons is the insulator's conduction edge less the channel's. By our own rule, the glass's valence edge passes over one filled level for every 20 anions, which in oxides usually puts it 0.2 to 0.7 eV under the highest, and with nitrogen can put it further. Its conduction edge passes over up to as many empty levels that are spread over fewer than ten atoms.", "run_times": ["r²SCAN and HSE06 on the channel in our DFT code, 2 runs (3 to 12 atoms): 8 to 30 s each on 16 vCPUs (AMD EPYC, Intel Xeon).", "melt, quench and vibrations of the glass with PET-MAD, 6 runs (97 atoms): 732 to 1,465 s each on 4 vCPUs (AMD EPYC, Intel Xeon).", "r²SCAN relaxation of the glass in our DFT code, 6 runs (97 atoms): 130 to 481 s each on 16 vCPUs (AMD EPYC, Intel Xeon).", "levels of the glass in our DFT code, once with HSE06 and twice with dielectric-dependent PBE0, 6 runs (97 atoms): 181 to 296 s each on 16 vCPUs (AMD EPYC).", "melt and quench of the film with PET-MAD, 16 runs (120 atoms): 711 to 1,988 s each on 4 vCPUs (AMD EPYC, Intel Xeon).", "relaxation of the sheet on the film with PET-MAD and D3, 16 runs (156 atoms): 234 to 1,237 s each on 4 vCPUs (AMD EPYC, Intel Xeon).", "r²SCAN+rVV10 relaxation of the stack in our DFT code, 16 runs (156 atoms): 74 to 177 s each on 16 vCPUs (AMD EPYC, Intel Xeon)."]}